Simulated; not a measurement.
{"formula": "Au3In2Ga", "space_group": "Cmcm", "property": "electric field gradients and quadrupole couplings", "method": {"name": "r²SCAN", "program": "dft", "known_error": "These runs use's own PAW data, which differ from the ground state's."}, "notes": ["The gradients are for atoms at rest. Vzz is the tensor's principal value of largest size. A coupling is the size of eQVzz/h, for the isotope's tabulated quadrupole moment Q (Stone, IAEA, INDC(NDS)-0833, 2021). A site's number counts its element's sites in the structure's order.", "Spin–orbit coupling is left out, which can move the gradients at and beside Au and In. In our tests it moved some heavy elements' by next to nothing, and Bi's in Bi₂Se₃ by over half."], "caution": "Some of these results are doubtful; see the notes after them.", "values": {"sites": {"Au1": {"Vzz_1e21_V_per_m2": -16.4, "asymmetry": 0.25, "Vzz_axis": "towards a neighbouring Au", "isotope": "197Au", "quadrupole_coupling_size_MHz": 216, "highest_NQR_line_MHz": 109}, "Au2": {"Vzz_1e21_V_per_m2": -16.0, "asymmetry": 0.41, "Vzz_axis": "towards a neighbouring Au", "isotope": "197Au", "quadrupole_coupling_size_MHz": 212, "highest_NQR_line_MHz": 109}, "In": {"Vzz_1e21_V_per_m2": -2.84, "asymmetry": 0.41, "isotope": "115In", "quadrupole_coupling_size_MHz": 53.1, "highest_NQR_line_MHz": 8.72}, "Ga": {"Vzz_1e21_V_per_m2": 5.2, "asymmetry": 0.5, "isotope": "69Ga", "quadrupole_coupling_size_MHz": 21.5, "highest_NQR_line_MHz": 11.2}}}, "structure": {"cell": {"a": 11.803, "b": 7.364, "c": 5.75}, "sites": [["Au", "4a", 0, 0, 0], ["Au", "8e", 0.3578, 0, 0], ["In", "8g", 0.1778, 0.1712, 0.25], ["Ga", "4c", 0, 0.6999, 0.25]], "relaxed_in": "r²SCAN", "starting_structure": "a calculated one from the Alexandria database"}, "ground_state": {"method": "r²SCAN", "program": "dft", "energy_above_hull_meV_per_atom": 9, "magnetic_order": "none"}, "notes_on_the_results": {"notes": ["By Löwdin's projections in the DFT code, Au1's d orbitals hold 9.61 electrons, and dxy + dx²−y² − (dxz + dyz)/2 − dz² is +0.02, with z along the axis of Vzz; Au2's d orbitals hold 9.62 electrons, and dxy + dx²−y² − (dxz + dyz)/2 − dz² is +0.01, with z along the axis of Vzz. These counts move charge from anions to cations, so they compare only between sites with like neighbours, and to about 0.03 electron. A positive imbalance makes Vzz more positive, but uneven p orbitals, which aren't counted, often outweigh it.", "The gradient at Au1 and Au2 is less sure than the known error says. Those of linear gold(I) were 11 to 38% too small, and those of square-planar gold(III) up to 1.9 mm/s off, most of all where the measured one is near zero.", "At In and Ga, a coarser mesh of k-points may change the gradient by up to a quarter, or by 0.04 × 10²¹ V/m² where it is small."]}, "run_times": {"this_property": ["r²SCAN single point with electric field gradients (12 atoms, 756 k-points): 2.0 min on 4 vCPUs (Intel Xeon).", "r²SCAN single point with electric field gradients on a coarser k-mesh as a check (12 atoms, 360 k-points): 13 s on 4 vCPUs (AMD EPYC).", "r²SCAN single point (12 atoms, 360 k-points): 16 s on 16 vCPUs (AMD EPYC).", "Together these used 13 vCPU-minutes."]}}